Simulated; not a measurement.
{"formula": "Ce3InS6", "space_group": "P2_12_12", "property": "magnetic ground state among collinear orders", "method": {"name": "r²SCAN", "program": "dft", "known_error": "On compounds of Ce, Yb and the actinides in our tests, it told rightly whether a magnet has a net moment or is an antiferromagnet in 29 of 41, and gave moments to 30 of 43 that have no magnetic order. Its competing phases and elements may have used any of our builds. Put on one zero, their energies agreed within 0.13 meV per atom in nine of ten, but about one magnetic run in fifty ended in another state."}, "notes": ["The moments are spins alone, and a site's is that within a sphere whose radius is about 0.4 of its atom's shortest bond.", "A label such as Ce1 counts that element's sites, in the structure's order.", "r²SCAN leaves the 4f electron of trivalent Ce at the Fermi level, which can make an insulator a metal. A partly filled 4f shell has several states in r²SCAN, and a calculation can end in one that is up to 0.1 eV per atom above the lowest.", "Beside the open 4f shell of trivalent Ce, Eu or Yb, the gap in r²SCAN usually opens at the 4f levels, and was 4 to 8 times too narrow in our tests on five oxides.", "The moment on Ce is the spin alone, without the orbital moment, which opposes the spin and is usually larger."], "caution": "Some of these results are doubtful; see the notes after them.", "values": {"magnetic_order": "ferrimagnetic", "kind_of_order_is_decided_in_this_method": false, "net_moment_μB_per_formula_unit": 1.0, "magnetisation_T": 0.05, "site_moments_μB": {"Ce1": 0.96, "Ce2": 0.98, "Ce3": -0.99}, "list_of_orders": [{"order": "the ground state's order (spins opposed in none of the Ce1–Ce2 pairs at 3.90 Å, all of the Ce1–Ce3 pairs at 4.15 Å, all of the Ce2–Ce3 pairs at 4.34 Å, all of the Ce1–Ce3 pairs at 5.75 Å, all at 5.78 Å and all of the Ce2–Ce3 pairs at 5.90 Å)", "energy_meV_per_magnetic_atom": -2.0}, {"order": "spins opposed in none of the Ce1–Ce2 pairs at 3.90 Å, none of the Ce1–Ce3 pairs at 4.15 Å, all of the Ce2–Ce3 pairs at 4.34 Å, none of the Ce1–Ce3 pairs at 5.75 Å, none at 5.78 Å and all of the Ce2–Ce3 pairs at 5.90 Å", "energy_meV_per_magnetic_atom": -2.0}, {"order": "spins opposed in 1/4 of the Ce1–Ce2 pairs at 3.90 Å, all of the Ce1–Ce3 pairs at 4.15 Å, 1/4 of the Ce2–Ce3 pairs at 4.34 Å, all of the Ce1–Ce3 pairs at 5.75 Å, all at 5.78 Å and 1/4 of the Ce2–Ce3 pairs at 5.90 Å", "energy_meV_per_magnetic_atom": -2.0}, {"order": "spins opposed in all of the Ce1–Ce2 pairs at 3.90 Å, all of the Ce1–Ce3 pairs at 4.15 Å, none of the Ce2–Ce3 pairs at 4.34 Å, all of the Ce1–Ce3 pairs at 5.75 Å, all at 5.78 Å and none of the Ce2–Ce3 pairs at 5.90 Å", "energy_meV_per_magnetic_atom": 0}]}, "structure": {"cell": {"a": 13.931, "b": 16.818, "c": 4.001}, "sites": [["Ce", "4c", 0.042, 0.2212, 0.2463], ["Ce", "4c", 0.1863, 0.6454, 0.2509], ["Ce", "4c", 0.2547, 0.3936, 0.2502], ["In", "2a", 0, 0, 0.7568], ["In", "2b", 0, 0.5, 0.7518], ["S", "4c", 0.021, 0.3975, 0.2517], ["S", "4c", 0.0927, 0.9188, 0.2525], ["S", "4c", 0.1136, 0.1122, 0.7483], ["S", "4c", 0.1083, 0.7473, 0.7512], ["S", "4c", 0.1824, 0.2867, 0.7504], ["S", "4c", 0.1876, 0.519, 0.7521]], "relaxed_in": "r²SCAN", "starting_structure": "a calculated one from the Open Quantum Materials Database"}, "ground_state": {"method": "r²SCAN", "program": "dft", "energy_above_hull_meV_per_atom": 0}, "notes_on_the_results": {"notes": ["By their coarse meshes of k-points, the list's energies can be several meV off.", "The crystal's relaxation moved far from the starting structure.", "The magnetic order is undecided, since the lowest states are too close to rank with confidence. One of them has opposed spins and no net moment, and the values are for another. Spins are parallel out to 4.00 Å, and opposed in all of the Ce1–Ce3 pairs at 4.15 Å and in all of the Ce2–Ce3 pairs at 4.34 Å. The pairs that S bridges at over 140° are Ce–S–Ce at 5.57 Å (149°) and 5.60 Å (149°), all parallel; and Ce–S–Ce at 5.75 to 6.18 Å (157 to 165°), all opposed.", "This is the lowest state found from 63 collinear starts. The list's distances and energies, per Ce, are from rougher runs with fewer k-points, on the structure relaxed from parallel spins. With the two compared states relaxed and with the full k-points, this state lies 2.2 meV per Ce below the state that parallel spins led to. Some spins of a parallel start turned over by themselves, so there is no relaxed parallel state to compare with. The list leaves out further states, from −1.9 up."]}}